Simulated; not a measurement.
{"material": "amorphous In₅₅Si₂₅Al₁₃Zn₇ oxide", "nominal_atomic_percent": {"Al": 5.02, "In": 21.24, "O": 61.39, "Si": 9.65, "Zn": 2.7}, "how_its_cells_were_made": "The learned potential PET-MAD-S 1.6 cooled 6 melts of about 99 atoms (starting temperature 3300 to 4200 K) at 81 to 220 K/ps, with its pressure corrected to DFT's, to 45% of their starting temperature, and then to 300 K in a few ps. VASP, in r²SCAN+rVV10 without spin, then relaxed each glass's atoms and volume at 0 K. Springs kept the hot anions from pairing. So fast a quench leaves more disorder than a real glass has, and the composition may really crystallise or unmix.", "cells": 6, "density": {"method": "The volume that VASP's r²SCAN+rVV10 gave after the learned potential's quench.", "known_error": "It was 4% from the measured density (root mean square) in 45 oxide glasses and dense films.", "g_per_cm3": 5.18}, "thermal_conductivity": {"method": "Calculated by the harmonic theory of Allen and Feldman, in r²SCAN+rVV10 without spin, by our plane-wave PAW DFT code. That relaxed each cell's atoms again at its volume, to 0.003 eV/Å, and found its force constants by perturbation theory, at 500 eV and Γ. They were interpolated to 4×4×4 wavevectors, with the long-ranged forces of the Born charges. A mode's diffusivity sums its couplings to the others by the heat flux, and we gave that sum's delta function a Gaussian's standard deviation of 1.2 meV, which is four spacings of the lower half of the modes. The modes have Bose–Einstein statistics, and the structure is frozen at every temperature. Anharmonicity, the long free paths of sound waves, any electrons' heat and a film's interfaces are left out.", "known_error": "It usually reads low, and it failed its check on films. For about 55 bulk oxide glasses at room temperature, it gave a median 0.8 of the measured value, and 0.65 to 1.1 for eight in ten. About a quarter of those were measured as diffusivities, which we multiplied by our own heat capacities. For 19 oxide and nitride films the median was 0.8 too, but that range was 0.5 to 1.6, and it predicted the changes between one laboratory's films no better than assuming none. In–Zn and In–Ga–Zn oxides read 0.45 to 0.75, and no oxide of Hf or Zr could be checked. Other temperatures are nearly unchecked, and the cold values can be much lower still, as Si₃N₄'s was at 100 K.", "numerical_tests": "In tests on three to fourteen oxide cells each, other k-points, a higher cutoff or HSE06 moved the value at 300 K by under 2%. Twice the atoms moved Al₂O₃'s by 2%, and SiO₂'s by −1 ± 8%. VASP's force constants, with our own sum, agreed within 3% in two cells.", "at_300_k_w_per_m_k": 0.667, "its_standard_error_over_the_cells": 0.01, "by_cell_at_300_k_w_per_m_k": {"1": 0.697, "2": 0.678, "3": 0.677, "4": 0.618, "5": 0.673, "6": 0.658}, "thermal_diffusivity_at_300_k_mm2_per_s": 0.289, "by_temperature_w_per_m_k": {"100 K": 0.383, "150 K": 0.498, "200 K": 0.576, "250 K": 0.629, "300 K": 0.667, "400 K": 0.715, "500 K": 0.743, "600 K": 0.76}}, "minimum_thermal_conductivity": {"method": "Cahill and Pohl's formula, for comparison, with the speeds of sound from Voigt's averages of VASP's r²SCAN+rVV10 elastic constants. For those a learned potential proposed how the ions follow a strain.", "known_error": "For about 75 oxides and nitrides, the value at 300 K was a median 1.0 times the measured one, and 0.7 to 1.6 for eight in ten. Such cells' Young's moduli average about a fifth under the measured ones, so the speeds are probably a tenth low.", "longitudinal_and_transverse_speeds_km_per_s": [5.23, 2.67], "at_300_k_w_per_m_k": 0.95, "at_high_temperature_w_per_m_k": 1.1}, "thermodynamics": {"method": "Our harmonic sums over the same r²SCAN+rVV10 modes of our DFT code, at constant volume.", "known_error": "They weren't checked against measurements. They leave out anharmonicity, expansion, the glass transition and the configurational entropy.", "heat_capacity_j_per_g_k": {"100 K": 0.19, "150 K": 0.279, "200 K": 0.349, "250 K": 0.404, "300 K": 0.446, "400 K": 0.504, "500 K": 0.539, "600 K": 0.561}, "vibrational_entropy_at_300_k_j_per_k_and_mole_of_atoms": 19.2, "zero_point_energy_mev_per_atom": 76.3}, "vibrations": {"method": "Our sums over the same harmonic r²SCAN+rVV10 modes and Allen–Feldman diffusivities of our DFT code, with the cells pooled. A participation ratio is 1 where all atoms share a mode's energy equally.", "known_error": "They weren't checked against measurements. In four cells of various glasses, VASP's wavenumbers agreed within about 5 cm⁻¹ (root mean square). So small a cell describes the lowest band poorly, and overstates a localised mode's participation ratio.", "columns": ["per cent of the modes", "their mean diffusivity in mm²/s", "per cent of the conductivity at 300 K", "their mean participation ratio at Γ", "per cent of the infrared intensity at Γ, by the Born charges of every cell"], "by_wavenumber_per_cm": {"0 to 100": [9.7, 0.536, 24.9, 0.22, 1.1], "100 to 200": [18.5, 0.383, 32.9, 0.33, 5.2], "200 to 300": [14.6, 0.263, 16.5, 0.38, 8.5], "300 to 400": [11.9, 0.196, 8.9, 0.33, 8.5], "400 to 500": [12.0, 0.191, 7.6, 0.29, 14.4], "500 to 600": [10.8, 0.18, 5.5, 0.24, 12.9], "600 to 700": [6.5, 0.117, 1.8, 0.13, 8.3], "700 to 800": [3.7, 0.076, 0.5, 0.08, 6.9], "800 to 900": [4.6, 0.073, 0.5, 0.08, 12.2], "900 to 1000": [5.1, 0.131, 0.7, 0.1, 14.4], "1000 to 1100": [2.0, 0.093, 0.2, 0.06, 5.2], "1100 to 1200": [0.6, 0.066, 0.0, 0.02, 2.3]}}, "dielectric_response": {"method": "Perturbation theory in r²SCAN+rVV10 by our DFT code, on a shifted 2×2×2 mesh, with the ions' part from the harmonic modes at Γ. One soft mode can dominate that part in a cell, so these are medians over every cell.", "known_error": "These weren't themselves checked against measurements. In 356 oxide cells both constants were a median 2% above those of a method in VASP, whose static constant erred by about 25% against measured oxides. That one was 1.6 to 1.8 times too high for five of nine films with much La or Zr, and only 0.4 to 0.6 of the four highest measured constants, those of Nb₂O₅, SrTa₂O₆, LaLuO₃ and a bismuth borate.", "electronic_dielectric_constant": 3.49, "static_dielectric_constant": 11.1, "mean_born_charges_e": {"Al": 2.8, "In": 3.2, "O": -1.94, "Si": 3.24, "Zn": 2.1}}, "notes_on_the_results": {"remarks": ["1 of the 6 melts showed Bragg peaks at first, and ended amorphous only when cooled again, faster."]}, "run_times": ["r²SCAN+rVV10 relaxation, perturbation theory with a field and Allen–Feldman sums in our DFT code, 6 runs (98 to 101 atoms): 505 to 710 s each on 16 vCPUs (AMD EPYC)."]}